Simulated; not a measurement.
{"formula": "WO2Cl2", "space_group": "Pmc2_1", "property": "band gap under pressure", "method": {"name": "r²SCAN+rVV10, from cells of slightly less and more volume with the shape and atoms relaxed, at 0 K", "program": "dft", "known_error": "In our tests of r²SCAN on nine mostly stiff crystals without moments, the gap's dE/d ln V was on average 1.0 eV from the measured one and its dE/dP 7 meV per GPa, though a soft crystal's error per GPa can be many times that."}, "notes": ["Its molecules, chains or layers are only weakly bound to one another, so the modulus, and any slope per GPa, is rough.", "The slopes leave out spin–orbit coupling, which can change them.", "The remaining notes are on the crystal's structure and ground state.", "The gap in r²SCAN+rVV10 is typically 20 to 30% too narrow, by our tests."], "caution": "Some of these results are doubtful; see the notes after them.", "values": {"gap_slope_with_pressure_meV_per_GPa": -118, "gap_slope_with_log_volume_eV": 2.22, "least_direct_gap_slope_with_log_volume_eV": 2.29, "hydrostatic_bulk_modulus_GPa": 18.8}, "structure": {"cell": {"a": 7.978, "b": 3.865, "c": 7.623}, "sites": [["W", "2a", 0, 0.0554, 0], ["O", "2a", 0, 0.0071, 0.2308], ["O", "2a", 0, 0.4925, 0.483], ["Cl", "4c", 0.2838, 0.0165, 0.4664]], "relaxed_in": "r²SCAN+rVV10", "starting_structure": "a calculated one from the Materials Project"}, "ground_state": {"method": "r²SCAN+rVV10", "program": "dft", "energy_above_hull_meV_per_atom": 17, "band_gap_eV": 2.48, "band_gap_with_spin_orbit_eV": 2.41, "magnetic_order": "none"}, "notes_on_the_results": {"notes": ["With 2% less and more volume (steps of 0.02 in ln V), and the shape and atoms relaxed, the pressure changes by +0.46 and −0.29 GPa, which is a bulk modulus of 18.8 GPa. Each 1% of volume changes a by 0.78%, b by 0.11% and c by 0.11%.", "The r²SCAN+rVV10 gap changes by −43 meV when squeezed and by +46 meV when stretched, so dE/d ln V is 2.22 eV and dE/dP is −118.2 meV per GPa.", "The least direct gap changes by −44 meV when squeezed and by +47 meV when stretched, so its dE/d ln V is 2.29 eV and its dE/dP is −122.1 meV per GPa.", "In this method a strain lowers the structure's energy, so it is mechanically unstable, and these results are for it with its symmetry kept.", "The remaining notes are on the crystal's structure and ground state.", "The crystal lies 17 meV per atom above another structure of this formula, one from our own calculations in space group Cc."]}, "run_times": {"this_property": ["r²SCAN+rVV10 relaxation in a fixed cell, 8 runs (10 atoms, 160 k-points): from 9 s (1 step) to 22 s (6 steps) on 16 vCPUs (AMD EPYC), summing to 2.0 min.", "r²SCAN+rVV10 single point with band energies, 3 runs (10 atoms): from 22 s (40 k-points, bands at 41 k-points) to 25 s (54 k-points, bands at 52 k-points) on 4 vCPUs (AMD EPYC), summing to 71 s.", "Together these used 37 vCPU-minutes."]}}